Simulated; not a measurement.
{"formula": "FeO", "space_group": "P2_1/m", "property": "sound speeds, the Debye temperature, and rough estimates of the thermal conductivity", "method": {"name": "Christoffel's equation for sound, starting from the crystal as relaxed in BEEF-vdW", "program": "VASP 6.6.1", "in_general": "The elastic constants, from strained cells in the ground state's own method, give the speeds and the Debye temperature. Cahill's model gives the conductivity of a glass, and Slack's formula a rough one for the crystal, with no scattering calculated and the anharmonicity guessed from Poisson's ratio. In our test on 51 measured crystals, with r²SCAN's elastic constants, Slack's was typically off by a factor of 2.6, either way. The ground state's own program gives the stresses. Our own scripts fit the elastic constants to them, and apply the published formulas.", "caveats": ["The ground state's runs didn't search the filling of the open d or f shell, so a state of lower energy, perhaps with a gap, may have been missed.", "Real wüstite lacks some of its Fe. This is ideal FeO, starting from the slightly rhombohedral cell that was measured at 10 K."]}, "structure": {"cell": {"a": 3.054, "b": 2.981, "c": 4.423, "beta": 95.77}, "sites": [["Fe", "2e", 0.2024, 0.25, 0.2152], ["O", "2e", 0.2823, 0.25, 0.7278]], "relaxed_in": "BEEF-vdW", "starting_structure": "a measured one from the Crystallography Open Database"}, "values": {"longitudinal_sound_speed_of_a_polycrystal_in_km/s": null, "shear_sound_speed_of_a_polycrystal_in_km/s": null, "Debye_mean_of_the_sound_speeds_in_km/s": null, "highest_sound_speed_in_any_direction_in_km/s": null, "lowest_sound_speed_in_any_direction_in_km/s": null, "acoustic_impedance_of_a_polycrystal_in_MRayl": null, "Debye_temperature_from_the_elastic_constants_in_K": null, "least_lattice_thermal_conductivity_at_300_K_by_Cahill's_model_in_W/(m_K)": null, "lattice_thermal_conductivity_at_300_K_by_Slack's_formula_in_W/(m_K)": null}, "notes_on_the_results": {"notes": ["Sound, from the elastic constants by VASP's BEEF-vdW: not settled, since a strained cell's calculation failed."]}, "run_times": {"this_calculation": ["The learned potential PET-OMat, finite-difference Hessian to precondition DFT's relaxation, 6 runs (8 atoms): 7 s each on 4 vCPUs (AMD EPYC), summing to 42 s.", "VASP, BEEF-vdW relaxation in a fixed cell for the elastic constants, 5 runs (8 atoms, 3,872 k-points, spin-polarised): from 84 min (3 steps) to 5.7 h (5 steps) on 16 vCPUs, summing to 13 h.", "VASP, BEEF-vdW relaxation in a fixed cell for the elastic constants, unfinished (8 atoms, 3,872 k-points, spin-polarised): 8.3 h on 16 vCPUs (AMD EPYC).", "Together these used 341 vCPU-hours."]}}